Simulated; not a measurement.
{"formula": "K3TlBr6", "space_group": "P2_1/c", "property": "orbital make-up of the electronic states", "method": {"name": "r²SCAN+rVV10, with Löwdin's projections of the states", "program": "our DFT code", "known_error": "In our tests on 61 crystals, our DFT code and VASP agreed within 0.05 eV on a centre and 1 point on a share nine times in ten, but another choice of orbitals often changes a share by 10 to 60% of itself, and typically moves a centre by 0.1 eV, or by 0.3 for an early metal's d and 0.7 for a metal's p."}, "notes": ["Our DFT code projects the states on free atoms' orbitals, made orthogonal by Löwdin's method, and our own script averages over energy, so counts and shares are approximate.", "A shell's centre is the mean energy of the middle 80% of its filled states, over all its element's atoms, and its marks are the means around their 10% and 90% points. Its count includes its share of the bonds, so a formally empty shell has one too.", "Energies are from the valence-band top, and states are counted down to −17 eV. A shell may have gaps between its marks, so its centre is a mean and needn't be a level. Weight in a distant band can pull a mark far out, and the centre too.", "The shares of the highest filled and the lowest empty state are means over any states that are degenerate with them. Those within 0.3 eV can differ, since a flatter band nearby can outweigh that state.", "The rest of the states lies in shells that aren't named, such as most elements' outer s, or in no orbital, as between the atoms. Most metals' empty p shells aren't projected on, so their neighbours' counts and shares take in part of that weight.", "These states are calculated without spin–orbit coupling, which would split Br 4p and Tl 6p.", "The remaining notes are on the crystal's structure and ground state.", "The gap of a halide in r²SCAN+rVV10 is typically 25 to 35% too narrow, by our tests."], "caution": "The crystal's structure or ground state is in some doubt; see the notes after the results.", "structure": {"cell": {"a": 7.476, "b": 8.321, "c": 13.072, "beta": 123.1}, "sites": [["K", "2a", 0, 0, 0], ["K", "4e", 0.2073, 0.0967, 0.7488], ["Tl", "2d", 0.5, 0, 0.5], ["Br", "4e", 0.1378, 0.1664, 0.4432], ["Br", "4e", 0.2745, 0.7108, 0.4288], ["Br", "4e", 0.4067, 0.05, 0.2682]], "relaxed_in": "r²SCAN+rVV10", "starting_structure": "a calculated one from the Alexandria database"}, "values": {"filled_shells": {"K 3p": {"electrons_per_atom": 6.0, "centre_eV": -11.65, "lower_mark_eV": -11.7, "upper_mark_eV": -11.6}, "Tl 6s": {"electrons_per_atom": 1.1, "centre_eV": -5.21, "lower_mark_eV": -10.2, "upper_mark_eV": -5.0}, "Tl 6p": {"electrons_per_atom": 1.4, "centre_eV": null, "lower_mark_eV": null, "upper_mark_eV": -1.9}, "Br 4p": {"electrons_per_atom": 5.5, "centre_eV": -0.79, "lower_mark_eV": -2.2, "upper_mark_eV": -0.1}}, "shares_within_0.3_eV_of_the_valence_band_top_percent": {"Br 4p": 99, "the rest": 1}, "shares_within_0.3_eV_of_the_conduction_band_bottom_percent": {"Br 4p": 53, "Tl 6s": 40, "the rest": 7}, "shares_of_the_highest_filled_state_percent": {"Br 4p": 99, "the rest": 1}, "shares_of_the_lowest_empty_state_percent": {"Br 4p": 46, "Tl 6s": 36, "the rest": 18}}, "ground_state": {"method": "r²SCAN+rVV10", "program": "our DFT code", "energy_above_hull_meV_per_atom": 4, "magnetic_order": "none"}, "notes_on_the_results": {"notes": ["Part of Tl 6p lies far down, among the s bands, which pull its lower mark down to −13.3 eV, and can pull its centre too, which comes out at −5.57 eV, so neither is given as a value.", "The highest energy at which K 3p holds most of the states is −11.52 eV, and the next band begins 1.25 eV above that.", "The remaining notes are on the crystal's structure and ground state.", "Learned potentials relaxed some other structures of this formula and put them higher, and DFT didn't calculate them, so one may still be lower."]}, "run_times": {"this_property": ["Our DFT code, r²SCAN+rVV10 single point with density of states (20 atoms, 36 k-points, 280-point k-mesh for the density of states): 80 s on 16 vCPUs (Intel Xeon)."]}}